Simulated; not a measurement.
{"conductor": "Ni2Al3 (D513)", "space_group": "P-3m1 (164)", "shape": "a free-standing wire along [10-10]", "atoms_in_the_bare_cut's_repeat": "Al9Ni6", "nominal_diameter_nm_at_r²SCAN's_lattice": 0.61, "series": ["The wires of Ni2Al3 (D513) along [10-10]"], "about": "The ballistic conductance counts the channels that are open along the current, with the atoms at rest. It's the most that this perfect periodic structure could pass, with ideal contacts, and isn't a resistivity: a real line conducts far less once it's longer than a mean free path, and roughness can scatter its surface's states most.", "method": "Plane-wave PAW DFT in VASP, in r²SCAN, PBEsol and RPBE, at 450 eV, with the datasets Al and Ni, about 11 Å of vacuum and no dipole correction. The structure is r²SCAN's, and in PBEsol and RPBE it's scaled evenly to that method's own bulk volume, without being relaxed again. The self-consistent run, which gives the work function, has a Gaussian smearing of 0.06 eV, and k-points that span 60 Å or more. In its fixed potential we took the bands and their slopes at 26 k-points in r²SCAN, on a mesh that is 3 times as fine near the Fermi level. Our own script then continued each level linearly across its cell of that mesh, found the chemical potential at 300 K, and averaged the number of open channels over the electrons' energies. The bulk's values are calculated likewise, along the same direction. The nominal diameter and cross-section are those of a cylinder that holds the conductor's atoms at the bulk's mean volume for an atom. The excess energy is at 0 K, over as much of the bulk crystal as its atoms make. 1 fΩ m² is 10⁻¹⁵ Ω m², and one quantum is 77.5 µS.", "structure_found_by": "Of the round cuts of about this diameter through the crystal, we took the one that breaks the fewest bonds for its girth and keeps near the formula, by a count of bonds and not by DFT. It keeps r²SCAN's bulk lattice along its axis, in the shortest repeat. PBEsol relaxed all its atoms, both as cut and from a shaken start with no symmetry. The shaken one ended no lower, to within 6 meV, so r²SCAN then relaxed the other. Longer repeats and other packings weren't searched, so it needn't be the lowest form, and a real wire might reconstruct or break up. r²SCAN's relaxation has 0.1 eV of smearing, and k-points that span 80 Å or more. With those it also tried a start with parallel moments and one with mixed signs. No moment of 0.1 μB stayed that lowers the cell by 3 meV, so the final runs start with no spin. r²SCAN was also searched again with its final run's settings, from parallel and mixed moments, and the lowest settled state is taken if it's over 3 meV lower, in that method alone and with no further relaxation.", "tests": "Our sums gave free electrons' exact conductance within 1% in one, two and three dimensions, but they can miscount at a node or a small gap, usually upwards, unless the mesh there is very fine. Several metals' bulk conductances are within about 1% of those that a second code, our DFT code, gave by another method, and CoSi's and CuAl2's within 3%. A finer mesh moved most tested bulks' by at most about 1%. In six wires, of Cu, Ru, Mo, NiAl, CoSi and NbAs, a cutoff of 600 eV, 5 Å more vacuum or denser k-points in the self-consistent run moved r²SCAN's conductance by at most 1.3%, its excess energy by 0.2% and its work function by 0.09 eV (2%). Two other settings matter more. ", "lab_check": "The conductance hasn't been checked against measurements. The work functions missed our check, on 24 clean faces of ten elements, in films of 1.5 nm or more, against Derry, Kern and Worth's recommended values (as arXiv:1902.07811 quotes them). On average r²SCAN's were 0.28 eV (5.9%) off, PBEsol's 0.20 eV (4.2%) and RPBE's 0.41 eV (8.7%), mostly too low, where our mark was 5%. Their changes between faces were 38 to 43% off, against a mark of 35%, though about 89% had the right sign.", "doubts": ["Some of these results are doubtful; see the notes after them."], "results": {"r²SCAN": {"ballistic_conductance_along": {"[10-10]": {"in_quanta_of_2e2_over_h": 2.05, "per_area_of_the_cross_section_per_fOhm_m2": 0.545, "the_bulk's_per_fOhm_m2": 0.575, "over_the_bulk's": 0.947, "quanta_with_the_chemical_potential_shifted_by_eV": {"-0.2": 4.53, "-0.1": 2.89, "+0.1": 2.69, "+0.2": 3.87}, "conductivity_over_the_bulk's_if_all_states_had_one_lifetime": 0.767}}, "density_of_states_at_the_chemical_potential_per_eV_and_atom_of_the_conductor": 0.239, "the_bulk's_density_of_states": 0.245, "work_function_eV": 4.29, "excess_energy_eV_per_atom": 1.172, "excess_energy_per_nominal_surface_J_m2": 2.12}, "PBEsol": {"lengths_scaled_by": 1.0001, "ballistic_conductance_along": {"[10-10]": {"in_quanta_of_2e2_over_h": 2.15, "per_area_of_the_cross_section_per_fOhm_m2": 0.571, "the_bulk's_per_fOhm_m2": 0.605, "over_the_bulk's": 0.944, "quanta_with_the_chemical_potential_shifted_by_eV": {"-0.2": 4.48, "-0.1": 2.88, "+0.1": 3.61, "+0.2": 3.78}, "conductivity_over_the_bulk's_if_all_states_had_one_lifetime": 0.781}}, "density_of_states_at_the_chemical_potential_per_eV_and_atom_of_the_conductor": 0.268, "the_bulk's_density_of_states": 0.273, "work_function_eV": 4.26, "excess_energy_eV_per_atom": 1.169, "excess_energy_per_nominal_surface_J_m2": 2.12}, "RPBE": {"lengths_scaled_by": 1.017, "ballistic_conductance_along": {"[10-10]": {"in_quanta_of_2e2_over_h": 2.17, "per_area_of_the_cross_section_per_fOhm_m2": 0.556, "the_bulk's_per_fOhm_m2": 0.584, "over_the_bulk's": 0.951, "quanta_with_the_chemical_potential_shifted_by_eV": {"-0.2": 4.04, "-0.1": 2.68, "+0.1": 3.6, "+0.2": 3.39}, "conductivity_over_the_bulk's_if_all_states_had_one_lifetime": 0.782}}, "density_of_states_at_the_chemical_potential_per_eV_and_atom_of_the_conductor": 0.272, "the_bulk's_density_of_states": 0.286, "work_function_eV": 4.17, "excess_energy_eV_per_atom": 0.986, "excess_energy_per_nominal_surface_J_m2": 1.73}}, "agreement_on_the_conductance_per_area": {"[10-10]": {"range_across_methods_as_percent_of_their_mean": 5, "it_is": "below the bulk's in every method"}}, "inside_the_wire": {"about": "In r²SCAN. The shares of the conductance along [10-10] weigh each state by its projections on the atoms' spheres, which favour d orbitals.", "a_bond_joins_atoms_of_the_ideal_cut_within_A": 2.91, "percent_of_the_bulk's_bonds_lost": 35, "mean_change_in_a_bond's_length_percent": -2.1, "widest_distance_across_between_nuclei_A": 4.9, "percent_of_atoms_that_lost_a_bond": 93, "percent_of_the_conductance_on_those": 98}, "structure_in_r²SCAN": {"repeat_A": [[6.9292, 0.0, 0.0]], "currents'_directions": {"[10-10]": [1.0, 0.0, 0.0]}, "atoms_A": [["Al", 0.0, 4.075, 7.058], ["Ni", 4.56, 4.075, 7.901], ["Ni", 2.369, 4.075, 6.215], ["Al", 4.661, 4.075, 5.433], ["Al", 2.268, 4.075, 8.683], ["Al", 3.465, 6.08, 7.058], ["Al", 3.465, 2.07, 7.058], ["Ni", 5.785, 5.978, 6.334], ["Ni", 1.144, 5.977, 7.783], ["Ni", 1.144, 2.172, 7.783], ["Ni", 5.785, 2.173, 6.334], ["Al", 5.841, 5.894, 8.665], ["Al", 1.088, 5.894, 5.451], ["Al", 1.088, 2.256, 5.451], ["Al", 5.841, 2.256, 8.665]]}, "notes_on_the_results": {"doubts": ["In PBEsol and RPBE the conductance changes by over half within 0.1 eV of the chemical potential, so a small error in the levels would move it much."]}, "run_times": ["r²SCAN relaxation of a bulk crystal, in VASP, 2 runs (5 atoms): 68 to 247 s each on 16 vCPUs (AMD EPYC).", "r²SCAN bands of a bulk crystal, in VASP (5 atoms): 416 s on 32 vCPUs (AMD EPYC).", "PBEsol relaxation of a bulk crystal, in VASP, 2 runs (5 atoms): 26 to 65 s each on 16 vCPUs (Intel Xeon).", "PBEsol bands of a bulk crystal, in VASP (5 atoms): 139 s on 32 vCPUs (AMD EPYC).", "RPBE relaxation of a bulk crystal, in VASP, 2 runs (5 atoms): 31 to 54 s each on 16 vCPUs (AMD EPYC).", "RPBE bands of a bulk crystal, in VASP (5 atoms): 192 s on 32 vCPUs (AMD EPYC).", "PBEsol relaxation of a wire, in VASP, 2 runs (15 atoms): 101 to 162 s each on 32 vCPUs (AMD EPYC).", "r²SCAN relaxation of a wire, in VASP (15 atoms): 410 s on 32 vCPUs (Intel Xeon).", "r²SCAN single point of a wire, in VASP, 4 runs (15 atoms): 225 to 611 s each on 32 vCPUs (AMD EPYC, Intel Xeon).", "r²SCAN bands of a wire, in VASP (15 atoms): 676 s on 32 vCPUs (AMD EPYC).", "r²SCAN single point of a bulk crystal, in VASP (5 atoms): 708 s on 16 vCPUs (AMD EPYC).", "PBEsol bands of a wire, in VASP (15 atoms): 287 s on 32 vCPUs (Intel Xeon).", "PBEsol single point of a bulk crystal, in VASP (5 atoms): 125 s on 16 vCPUs (Intel Xeon).", "RPBE bands of a wire, in VASP (15 atoms): 252 s on 32 vCPUs (Intel Xeon).", "RPBE single point of a bulk crystal, in VASP (5 atoms): 234 s on 16 vCPUs (AMD EPYC)."]}